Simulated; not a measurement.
{"reaction": "[Co(H₂O)₆]³⁺ + C₃H₄N₂ ⇌ [Co(C₃H₄N₂)(H₂O)₅]³⁺ + H₂O", "what": "Binding of C₃H₄N₂, to give Co(III) with 1 × pyrazole, at a net charge of +3", "ligand": {"name": "pyrazole", "as_a_neutral_molecule": "C₃H₄N₂", "SMILES_without_its_movable_protons,_and_with_its_donors_numbered": "c1cc[n-:1][n:2]1"}, "about": "An equilibrium in water at 25 °C and infinite dilution, of the sort that decides what wet etches, cleans and polishes dissolve and keep in solution. A complex here has one central atom, and is given in its lowest form found, with whatever number of bound waters that has. Ions and ligands are crossed to fill series, so many of these species would really precipitate, polymerise or react further, or form too slowly to be seen, and none of that is considered.", "series": ["Binding of C₃H₄N₂, to give M(III) with 1 × pyrazole, at a net charge of +3", "Binding of L, with a charge of 0, to give Co(III) with 1 × L, at a net charge of +3", "Binding of C₃H₄N₂, to give Co(III) with n × pyrazole, at a net charge of +3"], "method": {"solvent": "There are two models of the water, both inside a continuum. The fuller one gives each solute 12 explicit outer waters, beyond any that are bound to its centre. The other has no outer waters. The continuum has no hydrogen bonds, and hydrates small or highly charged ions too weakly, so without outer waters a reaction that neutralises charge is often too favourable by many powers of ten.", "structures": "The learned potential OrbMol-v2, with a cheap continuum and corrections from DFT, searched the number of bound waters, the donors, the protons' places, the shape and the conformation. The lowest forms were then relaxed in B3LYP-D4 by PySCF, in C-PCM water with SMD's radii, with def2-SVP on H to F, def2-TZVP on heavier atoms (less the main groups' f functions), and diffuse functions on N, chalcogens and halogens. They were ranked by their free energy in ωB97M-V, the main method, less 8 kJ/mol for each bound water, which is our estimate of its gain from outer waters. The lowest was given outer waters, as were any close second and any likely form with one or two more bound waters, which may last only among outer ones. The lowest of those was then taken, by that method and the potential's vibrations, or by DFT's own where those were in doubt. It's used in every method. The model with no outer waters uses the form from which that cluster was begun, which needn't be its own lowest. Except under its clusters, a species is described below as it is with no outer waters.", "outer_waters": "The learned potential searched about 250 arrangements of the outer waters on that form, and B3LYP-D4 relaxed the whole of the likeliest cluster in which the solute keeps its protons and ligands. Its vibrations are from one-sided differences of DFT's forces, less the potential's estimate of their anharmonic error. A solute X has the chemical potential of X(H₂O)₁₂, less that of (H₂O)₁₂ at a twelfth of the liquid's concentration. One minimum so stands for the liquid's many arrangements. Bound waters may come off as it relaxes, which leaves more than 12 outer ones, and those further ones are subtracted at water's own chemical potential. The solute's conformation isn't searched again among the waters, so it may keep an inner hydrogen bond that they would really open. A free ligand, or an ion with only water's ligands, usually has the mean of two or three independent searches. Any CCSD(T) value with outer waters is ωB97M-V's, plus what CCSD(T) changes in the reaction without them, in which each proton is for this counted as H₃O⁺ less H₂O. There is none if a species has another form among the waters.", "free_energies": "All methods share the terms for nuclear motion: a rigid rotor with B3LYP-D4's unscaled harmonic vibrations, from differences of its forces, with Grimme's free-rotor entropy for modes under about 100 cm⁻¹. Small imaginary wavenumbers, which waters' nearly free turns often give, count as real. The terms include the spin's multiplicity and the symmetry number, which for a complex and its clusters is that of its donors on the nearest ideal polyhedron, halved if it's chiral and its ligand isn't. A linear complex has the whole molecule's, if that is larger. Other forms, conformers and orbital degeneracy aren't counted. Solutes are at 1 mol/L, and water is the pure liquid.", "stand_ins": "So it searched again, with a closed-shell element standing in for the centre, for the forms of [Co(C₃H₄N₂)(H₂O)₅]³⁺. DFT relaxed both results with the real element, and the second was taken if it was clearly lower or a new form.", "energies": "Final energies are single points by PySCF, in the def2-TZVPD basis with density fitting, in SMD's continuum of water at 25 °C, with SMD18's radii for Br and I and at least 2 Å for each metal. Elements past Kr have def2's scalar-relativistic core potentials, and there is no other relativity, no spin–orbit coupling and no counterpoise correction. The second continuum is C-PCM, with 1.2 times the van der Waals radii (1.32 Å for H, and at least 2.4 Å for metals) and no surface tensions. The values in a vacuum are on the same structures. There most ions with two or more negative charges don't bind their last electrons, which only the basis holds in. CCSD(T) is a composite estimate of its basis limit in a vacuum, with ωB97M-V's solvation energy added: Hartree–Fock in quadruple zeta, MP2's correlation extrapolated from triple and quadruple zeta (both by PySCF), and Psi4's DLPNO-CCSD(T) less its local MP2 in triple zeta, with its normal cut-offs, but for a tight one on pairs and looser ones on triples. The bases are jun-cc-pV(n+d)Z for H, B to F and Al to Cl, cc-pwCVnZ for the d block, and aug-cc-pwCVnZ less its highest diffuse shell for the heavier p block, with core potentials from Cu on. The d block's outer cores and the heavier p block's d shells are correlated, and other cores are frozen. On 14 small reactions of ours, the local approximation was 0.014 eV (0.6% of their mean size) from canonical CCSD(T) on average, and at most 0.04 eV (3%), and bound every complex a little too weakly.", "water": "With outer waters, a water molecule's chemical potential is the step from (H₂O)₁₂ to (H₂O)₁₃, by the means of about 16 searches of each. Without them, it's that of one molecule in the continuum, at 55.34 mol/L.", "properties": "Charges, spins and Wiberg's bond orders are of ωB97M-V's orbitals in SMD, in intrinsic atomic orbitals that are built on the free atoms' Hartree–Fock orbitals. The frontier levels are that calculation's too, where the lowest empty one is often a diffuse state, and the dipole is about the centre of mass.", "tests": "Of 464 species that were searched again with twice the starts, 13 came out over 14 kJ/mol lower with outer waters, which is 2.5 powers of ten in a constant, and 13 as much higher. The largest fall was 25 kJ/mol. Of 925 searches of outer waters on ions that had several, 1 ended over 25 kJ/mol above their middle one, or the lower of two. Such a stray is left out, but wouldn't be noticed in a complex with a ligand, which nearly always has only one. In 189 reactions with no outer waters, ωB97M-V/def2-QZVPPD was 2.9 kJ/mol from the main method on average (4.2% of their free energies' mean size). In 189 reactions with no outer waters, ωB97M-V by Psi4 was 0.9 kJ/mol from the main method on average (1.3% of their free energies' mean size).", "runs": "The runs below include those on rival forms, whose warnings needn't apply to the forms that are used."}, "results": [{"model": "with 12 outer waters", "equation": "[Co(H₂O)₆]³⁺ + C₃H₄N₂ ⇌ [Co(C₃H₄N₂)(H₂O)₅]³⁺ + H₂O", "known_error": "Against 553 binding constants that were measured, or follow from measured constants, ωB97M-V's values with 12 outer waters were 2.5 powers of ten off on average (50% of their mean size), with a mean error of +1.8. The other methods' average misses were: PBE0-D3(BJ) 3.3, r²SCAN-D4 2.9, CCSD(T) 2.5 (on 131). Between like-charged cases that differ only in the ion or the ligand, the 2741 changes were off by 67% of their measured mean size, and 92% of the 1754 of a power of ten or more had the right sign. Within one oxidation state, the 2708 changes were off by 67% of their measured mean size, and 92% of the 1736 of a power of ten or more had the right sign. The check of ωB97M-V, whose marks were 2 powers of ten, 50% and 85%, was missed. For the 270 with a ligand that we class, like this one, as binding by one donor, the mean error was +0.3, with a standard deviation of 1.9. For the 2 with this ion, the mean error was +4.0. Too few have this case's charges or this ligand to give an error for those.", "scatter": "Independent searches of one solute's outer waters scatter by about 6 kJ/mol, which here is a standard deviation of about 1.3 in the value.", "log₁₀ K of binding": {"ωB97M-V": 6.6, "PBE0-D3(BJ)": 6.6, "r²SCAN-D4": 6.2, "CCSD(T)": 7.8}, "agreement": "The 4 methods agree in sign, and span 1.6, or 24% of ωB97M-V's value. They share the structures and the model of the water, whose errors aren't in that spread."}, {"model": "with no outer waters", "equation": "[Co(H₂O)₆]³⁺ + C₃H₄N₂ ⇌ [Co(C₃H₄N₂)(H₂O)₅]³⁺ + H₂O", "known_error": "Against 553 binding constants that were measured, or follow from measured constants, ωB97M-V's values with no outer waters were 9.3 powers of ten off on average (185% of their mean size), with a mean error of +9.3. The other methods' average misses were: PBE0-D3(BJ) 10.0, r²SCAN-D4 10.1, LC-ωPBE-D3(BJ) 10.4, CCSD(T) 9.1 (on 188). Between like-charged cases that differ only in the ion or the ligand, the 2741 changes were off by 121% of their measured mean size, and 93% of the 1754 of a power of ten or more had the right sign. Within one oxidation state, the 2708 changes were off by 120% of their measured mean size, and 93% of the 1736 of a power of ten or more had the right sign. The check of ωB97M-V, whose marks were 2 powers of ten, 50% and 85%, was missed. For the 270 with a ligand that we class, like this one, as binding by one donor, the mean error was +6.9, with a standard deviation of 5.1. For the 2 with this ion, the mean error was +27.5. Too few have this case's charges or this ligand to give an error for those.", "log₁₀ K of binding": {"ωB97M-V": 7.2, "PBE0-D3(BJ)": 8.0, "r²SCAN-D4": 7.2, "LC-ωPBE-D3(BJ)": 9.0, "CCSD(T)": 8.4}, "agreement": "The 5 methods agree in sign, and span 1.8, or 25% of ωB97M-V's value. They share the structures and the model of the water, whose errors aren't in that spread.", "in_another_continuum": {"ωB97M-V in C-PCM": 10.3}}], "free_energy's_parts_kJ_per_mol": {"ωB97M-V energy in a vacuum": -224.8, "ωB97M-V SMD solvation": 169.7, "B3LYP-D4 nuclear motion, with spin and symmetry": 13.9, "total with no outer waters": -41.2, "ωB97M-V change to the model with outer waters": 3.4, "total with 12 outer waters": -37.8}, "species": [{"species": "[Co(H₂O)₆]³⁺", "spin": "singlet", "spins_tried": ["singlet", "quintet"], "coordination_number": 6, "shape": "octahedral", "bonds_to_the_centre": [{"donor": "H₂O", "B3LYP-D4_lengths_Å": [1.91, 1.91, 1.911, 1.911, 1.911, 1.911], "ωB97M-V_bond_orders": [0.37, 0.37, 0.37, 0.37, 0.37, 0.36]}], "ωB97M-V_charges_e": {"Co": 1.54, "H₂O, on average": 0.24}, "most_positive_proton": {"on": "O", "ωB97M-V_charge_e": 0.46, "B3LYP-D4_bond_length_Å": 0.976}, "ωB97M-V_levels_eV": {"highest filled": -13.419, "lowest empty": -1.628}, "ωB97M-V_dipole_D": 0.04, "ωB97M-V_SMD_solvation_energy_kJ_per_mol": -2060.3, "CCSD_T1_diagnostic": 0.0243, "B3LYP-D4_zero_point_energy_kJ_per_mol": 414.8, "B3LYP-D4_symmetric_stretch_of_the_bonds_to_the_centre_cm⁻¹": 479, "symmetry_number": 24, "searched": {"relaxations by the learned potential": 660, "constitutions ranked by DFT": 13, "forms that DFT began to relax": 17}, "other_forms": [{"form": "[Co(H₂O)₆]³⁺", "spin": "quintet", "shape": "octahedral", "donors": {"H₂O": 6}, "free_energy_above_it_with_no_outer_waters_kJ_per_mol": {"ωB97M-V": 48.0, "PBE0-D3(BJ)": 7.3, "r²SCAN-D4": 40.2, "LC-ωPBE-D3(BJ)": 44.9}}], "its_clusters_with_outer_waters": [{"hydrogen_bonds_given_to_the_outer_waters": 12, "hydrogen_bonds_taken_from_them": 1, "ωB97M-V_charge_on_them_e": 1.0, "B3LYP-D4_bonds_to_the_centre_Å": {"H₂O": [1.903, 1.908, 1.917, 1.922, 1.932, 1.935]}, "ωB97M-V_chemical_potential_less_that_with_no_outer_waters_kJ_per_mol": -106.9}, {"hydrogen_bonds_given_to_the_outer_waters": 12, "hydrogen_bonds_taken_from_them": 2, "ωB97M-V_charge_on_them_e": 1.0, "B3LYP-D4_bonds_to_the_centre_Å": {"H₂O": [1.906, 1.911, 1.916, 1.928, 1.935, 1.939]}, "ωB97M-V_chemical_potential_less_that_with_no_outer_waters_kJ_per_mol": -105.2}, {"hydrogen_bonds_given_to_the_outer_waters": 12, "hydrogen_bonds_taken_from_them": 0, "ωB97M-V_charge_on_them_e": 1.06, "B3LYP-D4_bonds_to_the_centre_Å": {"H₂O": [1.906, 1.91, 1.916, 1.918, 1.925, 1.927]}, "ωB97M-V_chemical_potential_less_that_with_no_outer_waters_kJ_per_mol": -120.7}]}, {"species": "C₃H₄N₂", "spin": "singlet", "the_ligands'_movable_protons_are_on": {"ring N": 1}, "most_positive_proton": {"on": "N", "ωB97M-V_charge_e": 0.366, "B3LYP-D4_bond_length_Å": 1.018}, "ωB97M-V_most_negative_donor's_charge_e": -0.34, "ωB97M-V_levels_eV": {"highest filled": -9.419, "lowest empty": 1.356}, "ωB97M-V_dipole_D": 3.29, "ωB97M-V_SMD_solvation_energy_kJ_per_mol": -28.4, "CCSD_T1_diagnostic": 0.012, "B3LYP-D4_zero_point_energy_kJ_per_mol": 186.8, "symmetry_number": 1, "searched": {"relaxations by the learned potential": 132, "constitutions ranked by DFT": 1, "forms that DFT began to relax": 1}, "its_clusters_with_outer_waters": [{"hydrogen_bonds_given_to_the_outer_waters": 1, "hydrogen_bonds_taken_from_them": 2, "ωB97M-V_charge_on_them_e": -0.06, "ωB97M-V_chemical_potential_less_that_with_no_outer_waters_kJ_per_mol": 16.0}, {"hydrogen_bonds_given_to_the_outer_waters": 1, "hydrogen_bonds_taken_from_them": 2, "ωB97M-V_charge_on_them_e": -0.07, "ωB97M-V_chemical_potential_less_that_with_no_outer_waters_kJ_per_mol": 16.1}, {"hydrogen_bonds_given_to_the_outer_waters": 1, "hydrogen_bonds_taken_from_them": 2, "ωB97M-V_charge_on_them_e": -0.06, "ωB97M-V_chemical_potential_less_that_with_no_outer_waters_kJ_per_mol": 13.5}]}, {"species": "[Co(C₃H₄N₂)(H₂O)₅]³⁺", "spin": "singlet", "spins_tried": ["singlet", "quintet"], "coordination_number": 6, "shape": "octahedral", "opposite_each_other": ["H₂O and H₂O", "H₂O and H₂O", "H₂O and ring N of C₃H₄N₂"], "bonds_to_the_centre": [{"donor": "ring N of C₃H₄N₂", "B3LYP-D4_lengths_Å": [1.907], "ωB97M-V_bond_orders": [0.47]}, {"donor": "H₂O", "B3LYP-D4_lengths_Å": [1.912, 1.914, 1.915, 1.922, 1.943], "ωB97M-V_bond_orders": [0.36, 0.36, 0.36, 0.35, 0.3]}], "ωB97M-V_charges_e": {"Co": 1.49, "C₃H₄N₂": 0.33, "H₂O, on average": 0.24}, "the_ligands'_movable_protons_are_on": {"ring N": 1}, "most_positive_proton": {"on": "O", "ωB97M-V_charge_e": 0.461, "B3LYP-D4_bond_length_Å": 0.976}, "ωB97M-V_levels_eV": {"highest filled": -10.28, "lowest empty": -1.488}, "ωB97M-V_dipole_D": 13.3, "ωB97M-V_SMD_solvation_energy_kJ_per_mol": -1888.3, "CCSD_T1_diagnostic": 0.0244, "B3LYP-D4_zero_point_energy_kJ_per_mol": 540.9, "symmetry_number": 4, "searched": {"relaxations by the learned potential": 528, "constitutions ranked by DFT": 19, "forms that DFT began to relax": 19}, "B3LYP-D4_harmonic_wavenumbers_cm⁻¹": "14 73 111 146 158 190 198 204 220 227 239 244 256 260 270 296 315 337 436 457 474 511 521 584 621 631 638 653 657 665 691 782 820 830 870 883 885 904 918 946 966 1060 1078 1136 1218 1290 1405 1448 1528 1559 1577 1592 1600 1610 1616 3271 3282 3297 3569 3676 3679 3681 3688 3696 3748 3750 3755 3756 3763", "B3LYP-D4_atoms_Å": "Co 0.000 0.000 0.000; C 3.432 2.092 0.366; C 3.217 2.373 -0.981; C 2.025 1.714 -1.311; N 1.557 1.076 -0.226; N 2.418 1.315 0.781; H 4.224 2.384 1.053; H 3.838 2.975 -1.638; H 1.490 1.667 -2.255; O 0.459 -0.254 1.849; O -1.004 1.543 0.528; O -1.611 -1.055 0.253; O 1.019 -1.567 -0.413; O -0.459 0.279 -1.835; H -1.936 -1.502 -0.551; H -1.967 1.396 0.463; H -0.220 0.079 2.467; H -0.368 -0.520 -2.389; H 0.485 -2.301 -0.772; H 2.247 0.918 1.704; H -1.374 0.597 -1.962; H -0.813 2.351 0.014; H -1.531 -1.747 0.936; H 1.740 -1.414 -1.053; H 0.632 -1.184 2.091", "its_clusters_with_outer_waters": [{"hydrogen_bonds_given_to_the_outer_waters": 10, "hydrogen_bonds_taken_from_them": 0, "ωB97M-V_charge_on_them_e": 0.93, "B3LYP-D4_bonds_to_the_centre_Å": {"ring N of C₃H₄N₂": [1.919], "H₂O": [1.908, 1.923, 1.923, 1.926, 1.93]}, "ωB97M-V_chemical_potential_less_that_with_no_outer_waters_kJ_per_mol": -101.3}], "the_first_cluster's_B3LYP-D4_atoms_Å": "Co 0.000 0.000 0.000; C 3.495 1.944 0.597; C 3.589 1.891 -0.790; C 2.416 1.243 -1.214; N 1.673 0.929 -0.147; N 2.332 1.358 0.938; H 4.159 2.348 1.357; H 4.394 2.272 -1.413; H 2.079 0.993 -2.215; O 0.355 -0.267 1.871; O -0.815 1.660 0.471; O -1.643 -1.011 0.065; O 0.871 -1.680 -0.357; O -0.315 0.326 -1.869; H -2.504 -0.506 -0.031; H -1.678 1.634 0.984; H -0.437 -0.110 2.458; H -0.155 -0.488 -2.409; H 0.784 -1.956 -1.303; H 1.942 1.172 1.861; H -1.246 0.637 -2.082; H -0.933 2.324 -0.273; H -1.732 -1.605 0.859; H 1.850 -1.679 -0.133; H 0.640 -1.206 2.082; O -1.819 -2.616 2.219; H -2.345 -3.430 2.188; H -0.882 -2.884 2.378; O 0.362 -2.032 -2.986; H 1.073 -2.069 -3.645; H -0.301 -2.681 -3.272; O 1.966 -3.082 5.024; H 1.352 -3.493 5.654; H 2.212 -2.239 5.439; O -1.227 3.391 -1.481; H -1.719 4.171 -1.181; H -1.884 2.832 -1.955; O -6.228 -1.142 -0.038; H -6.113 -2.047 -0.370; H -6.540 -1.257 0.874; O -3.912 0.318 -0.218; H -4.746 -0.204 -0.127; H -3.821 0.885 0.584; O -1.806 -0.200 3.464; H -2.011 -1.132 3.218; H -1.661 -0.193 4.422; O -3.022 1.683 1.916; H -3.195 2.560 2.337; H -2.725 1.065 2.623; O -2.714 1.290 -2.405; H -3.299 0.952 -1.677; H -3.145 1.066 -3.243; O 0.891 -2.764 2.556; H 1.434 -3.279 1.940; H 1.290 -2.888 3.456; O -3.510 4.125 3.061; H -4.186 4.634 2.586; H -2.728 4.699 3.058; O 3.422 -1.756 0.319; H 3.942 -1.055 -0.107; H 3.497 -1.572 1.269"}], "run_times": ["a search by a learned potential (OrbMol-v2, with a cheap continuum), with single points by B3LYP-D4 in C-PCM water in PySCF, 5 runs (3 to 22 atoms): 18 to 264 s each on 8 vCPUs (AMD EPYC, Intel Xeon).", "relaxation of the likeliest forms by B3LYP-D4 in C-PCM water, in PySCF, 5 runs (19 to 25 atoms): 275 to 1,758 s each on 8 vCPUs (AMD EPYC, Intel Xeon).", "a search by a learned potential (OrbMol-v2, with a cheap continuum), with single points and forces by B3LYP-D4 in C-PCM water in PySCF, 4 runs (19 to 28 atoms): 164 to 3,359 s each on 8 vCPUs (AMD EPYC, Intel Xeon).", "relaxation of the likeliest forms by B3LYP-D4 in C-PCM water, in PySCF, 2 runs (3 to 9 atoms): 17 to 26 s each on 4 vCPUs (AMD EPYC).", "vibrations by B3LYP-D4 in C-PCM water, in PySCF, 2 runs (3 to 9 atoms): 5 to 80 s each on 4 vCPUs (AMD EPYC, Intel Xeon).", "def2-TZVPD single points in PySCF, in four functionals in SMD water, and in ωB97M-V also in C-PCM and a vacuum, 18 runs (3 to 25 atoms): 11 to 2,082 s each on 4 vCPUs (AMD EPYC, Intel Xeon).", "vibrations by B3LYP-D4 in C-PCM water, in PySCF, 3 runs (19 to 25 atoms): 277 to 876 s each on 16 vCPUs (AMD EPYC).", "a search of outer waters by a learned potential (OrbMol-v2, with a cheap continuum), 7 runs (45 to 61 atoms): 779 to 1,279 s each on 32 vCPUs (AMD EPYC, Intel Xeon).", "relaxation with outer waters by B3LYP-D4 in C-PCM water, in PySCF, 7 runs (45 to 61 atoms): 387 to 1,664 s each on 16 vCPUs (AMD EPYC, Intel Xeon).", "vibrations with outer waters by B3LYP-D4 in C-PCM water, in PySCF, 12 runs (45 to 61 atoms): 1,292 to 2,965 s each on 32 vCPUs (AMD EPYC, Intel Xeon).", "def2-TZVPD single points in PySCF, in three functionals in SMD water, 6 runs (45 to 55 atoms): 629 to 1,646 s each on 16 vCPUs (AMD EPYC).", "a search by a learned potential (OrbMol-v2, with a cheap continuum and a closed-shell stand-in for the centre), with single points and forces by B3LYP-D4 in C-PCM water in PySCF (25 atoms): 732 s on 8 vCPUs (AMD EPYC).", "relaxation of the likeliest forms by B3LYP-D4 in C-PCM water, in PySCF (28 atoms): 5,127 s on 16 vCPUs (AMD EPYC).", "def2-TZVPD single points in PySCF, in three functionals in SMD water (61 atoms): 997 s on 32 vCPUs (AMD EPYC)."]}